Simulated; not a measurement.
{"formula": "HfTaMoO6", "space_group": "P-31c", "property": "infrared spectrum", "method": {"name": "r²SCAN+U (U = 2.7 eV on Mo), from the harmonic vibrations at Γ and the Born charges, with those charges from Berry phases, and with the electronic permittivity in HSE06", "program": "dft", "known_error": "In our tests of r²SCAN on 200 measured infrared and Raman lines of 41 crystals, half of the frequencies were within 1.6% and nine in ten within 7%, soft ones worst, but no intensity was compared with a measurement; none of those tests was on a magnet."}, "notes": ["In our tests HSE06's electronic permittivity was 5% below the measured one in MnO, and 7 to 25% below PBEsol+U's in four oxides.", "By symmetry, the optical modes are 3A1g + 8Eg, seen in Raman spectra alone; 5A2u + 9Eu, seen in infrared spectra alone; and 4A1u + 5A2g, seen in neither.", "Only a few kinds of bond are examined in naming a mode's motion, so it may also stretch others.", "The lines are at their harmonic, transverse frequencies. Stability away from Γ wasn't calculated. Intensities are areas, averaged over directions and for a mole of the formula as it's written. A relative one has the largest as 100, and is null where symmetry forbids the line. Brackets give the direction of the field that is absorbed. Only the main shares of the kinetic energy are given.", "The values leave out spin–orbit coupling.", "The remaining notes are on the crystal's structure and ground state.", "The gap in r²SCAN+U may be too narrow, but a U on Mo or W can also open a gap in a crystal that is really a metal.", "r²SCAN+U can choose the wrong magnetic order, or give one to a crystal that really has none."], "structure": {"cell": {"a": 5.299, "c": 8.931}, "sites": [["Hf", "2c", "1/3", "2/3", 0.25], ["Ta", "2d", "2/3", "1/3", 0.25], ["Mo", "2b", 0, 0, 0], ["O", "12i", 0.0133, 0.3513, 0.6314]], "relaxed_in": "r²SCAN+U (U = 2.7 eV on Mo)", "starting_structure": "a calculated one from the Alexandria database"}, "values": {"infrared_active_lines": 14, "strongest_line_cm-1": 281, "its_intensity_km_per_mol": 4547, "total_intensity_km_per_mol": 10975, "highest_polar_longitudinal_frequency_cm-1": 712, "lines": [{"frequency_cm-1": 42, "symmetry": "A2g", "relative_intensity": null, "raman_active": false, "kinetic_energy": "Hf 62%, Ta 36%"}, {"frequency_cm-1": 68, "symmetry": "A2u (∥ c)", "relative_intensity": 0, "raman_active": false, "kinetic_energy": "Hf 55%, Ta 44%"}, {"frequency_cm-1": 98, "symmetry": "Eg", "relative_intensity": null, "raman_active": true, "kinetic_energy": "Hf 49%, Ta 41%"}, {"frequency_cm-1": 127, "symmetry": "A2g", "relative_intensity": null, "raman_active": false, "kinetic_energy": "Ta 53%, Hf 31%, O 16%"}, {"frequency_cm-1": 168, "symmetry": "Eu (⊥ c)", "relative_intensity": 2, "raman_active": false, "kinetic_energy": "Mo 70%, O 21%"}, {"frequency_cm-1": 204, "symmetry": "Eu (⊥ c)", "relative_intensity": 11, "raman_active": false, "kinetic_energy": "Hf 47%, Mo 34%, O 19%"}, {"frequency_cm-1": 222, "symmetry": "A1u", "relative_intensity": null, "raman_active": false, "kinetic_energy": "Mo 96%"}, {"frequency_cm-1": 222, "symmetry": "A2u (∥ c)", "relative_intensity": 4, "raman_active": false, "kinetic_energy": "Mo 69%, O 24%"}, {"frequency_cm-1": 229, "symmetry": "Eg", "relative_intensity": null, "raman_active": true, "kinetic_energy": "Hf 42%, Ta 40%, O 19%"}, {"frequency_cm-1": 230, "symmetry": "Eu (⊥ c)", "relative_intensity": 3, "raman_active": false, "kinetic_energy": "Ta 41%, O 31%, Mo 24%"}, {"frequency_cm-1": 272, "symmetry": "A2u (∥ c)", "relative_intensity": 0, "raman_active": false, "kinetic_energy": "O 70%"}, {"frequency_cm-1": 281, "symmetry": "Eu (⊥ c)", "relative_intensity": 100, "raman_active": false, "kinetic_energy": "O 73%, Mo 25%"}, {"frequency_cm-1": 282, "symmetry": "Eg", "relative_intensity": null, "raman_active": true, "kinetic_energy": "O 91%"}, {"frequency_cm-1": 283, "symmetry": "Eu (⊥ c)", "relative_intensity": 5, "raman_active": false, "kinetic_energy": "O 43%, Mo 29%, Ta 18%"}, {"frequency_cm-1": 300, "symmetry": "Eg", "relative_intensity": null, "raman_active": true, "kinetic_energy": "O 84%"}, {"frequency_cm-1": 339, "symmetry": "A2g", "relative_intensity": null, "raman_active": false, "kinetic_energy": "O 93%"}, {"frequency_cm-1": 367, "symmetry": "A1u", "relative_intensity": null, "raman_active": false, "kinetic_energy": "O 98%"}, {"frequency_cm-1": 405, "symmetry": "A2g", "relative_intensity": null, "raman_active": false, "kinetic_energy": "O 98%", "motion": "stretches Hf–O"}, {"frequency_cm-1": 409, "symmetry": "A1g", "relative_intensity": null, "raman_active": true, "kinetic_energy": "O 100%"}, {"frequency_cm-1": 423, "symmetry": "Eu (⊥ c)", "relative_intensity": 47, "raman_active": false, "kinetic_energy": "O 98%"}, {"frequency_cm-1": 434, "symmetry": "A2u (∥ c)", "relative_intensity": 23, "raman_active": false, "kinetic_energy": "O 93%", "motion": "stretches Hf–O"}, {"frequency_cm-1": 448, "symmetry": "Eg", "relative_intensity": null, "raman_active": true, "kinetic_energy": "O 99%", "motion": "stretches Hf–O"}, {"frequency_cm-1": 452, "symmetry": "A2u (∥ c)", "relative_intensity": 33, "raman_active": false, "kinetic_energy": "O 95%", "motion": "stretches Ta–O"}, {"frequency_cm-1": 488, "symmetry": "Eg", "relative_intensity": null, "raman_active": true, "kinetic_energy": "O 100%", "motion": "stretches Hf–O"}, {"frequency_cm-1": 488, "symmetry": "Eu (⊥ c)", "relative_intensity": 0, "raman_active": false, "kinetic_energy": "O 99%", "motion": "stretches Hf–O"}, {"frequency_cm-1": 535, "symmetry": "Eu (⊥ c)", "relative_intensity": 13, "raman_active": false, "kinetic_energy": "O 99%", "motion": "stretches Ta–O"}, {"frequency_cm-1": 564, "symmetry": "Eg", "relative_intensity": null, "raman_active": true, "kinetic_energy": "O 99%", "motion": "stretches Ta–O"}, {"frequency_cm-1": 580, "symmetry": "Eu (⊥ c)", "relative_intensity": 0, "raman_active": false, "kinetic_energy": "O 99%", "motion": "stretches Ta–O"}, {"frequency_cm-1": 615, "symmetry": "Eg", "relative_intensity": null, "raman_active": true, "kinetic_energy": "O 99%", "motion": "stretches Ta–O"}, {"frequency_cm-1": 640, "symmetry": "A1g", "relative_intensity": null, "raman_active": true, "kinetic_energy": "O 100%", "motion": "stretches Hf–O"}, {"frequency_cm-1": 651, "symmetry": "A1u", "relative_intensity": null, "raman_active": false, "kinetic_energy": "O 99%", "motion": "stretches Hf–O"}, {"frequency_cm-1": 691, "symmetry": "A2g", "relative_intensity": null, "raman_active": false, "kinetic_energy": "O 91%", "motion": "stretches Ta–O"}, {"frequency_cm-1": 745, "symmetry": "A1u", "relative_intensity": null, "raman_active": false, "kinetic_energy": "O 99%", "motion": "stretches Ta–O"}, {"frequency_cm-1": 748, "symmetry": "A1g", "relative_intensity": null, "raman_active": true, "kinetic_energy": "O 100%", "motion": "stretches Ta–O"}]}, "ground_state": {"method": "r²SCAN+U", "program": "dft", "energy_above_hull_meV_per_atom": 101, "magnetic_order": "antiferromagnetic"}, "notes_on_the_results": {"notes": ["The Born charges, as means over directions and each element's atoms, are 5.29 for Hf, 6.78 for Ta, 3.93 for Mo and −2.67 for O. A line's dipole needn't follow from the mean Born charges, since their principal values run from 3.62 to 6.12 for Hf, from 5.24 to 7.54 for Ta and from −3.85 to −1.10 for O."]}, "run_times": {"this_property": ["r²SCAN+U finite-difference Γ-point phonons with their ground state (18 atoms, 48 k-points, spin-polarised): 93 s on 16 vCPUs (AMD EPYC).", "r²SCAN+U single point with Berry-phase polarisation (18 atoms, 75 k-points, spin-polarised): 50 s on 4 vCPUs (Intel Xeon).", "r²SCAN+U single point with Berry-phase polarisation, 9 runs (18 atoms, 75 k-points, spin-polarised): 14 to 48 s each on 16 vCPUs, summing to 4.6 min.", "HSE06 single point (18 atoms, 18 k-points, spin-polarised): 13 s on 16 vCPUs (AMD EPYC).", "HSE06 DFPT permittivity and Born charges with their ground state (18 atoms, 18 k-points, further k-points of its own for the field's response, spin-polarised): 2.6 min on 16 vCPUs (AMD EPYC).", "Together these used 2.5 vCPU-hours."]}}